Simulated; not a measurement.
{"conductor": "CuAl2 (θ phase)", "boundary": "(101)[010] symmetric tilt boundary", "disorientation_deg": 77, "series": ["The resistance of grain boundaries in CuAl2 (θ phase): symmetric tilt about [010]", "The resistance of grain boundaries in CuAl2 (θ phase): twins by 180° about the boundary's normal", "The resistance of the (101)[010] symmetric tilt boundary in θ phase conductors"], "method": "Landauer transmission at zero bias between two semi-infinite perfect crystals, from plane-wave PAW DFT in our DFT code, in r²SCAN, PBEsol and LAK (the meta-GGA of Lebeda, Aschebrock and Kümmel), all on one structure. The junction's potential comes from a slab of 327 atoms, with about 15 Å or more of each crystal, k-points that span 57 Å or more, Fermi–Dirac occupations at 300 K and no search for lower electronic states. Each crystal's potential comes from a bulk run of its own. The plane waves fade out smoothly around 450 eV in r²SCAN, 360 eV in PBEsol and 570 eV in LAK. The conductance per area, G, is averaged over the electrons' energies at 300 K, with the atoms at rest, and is summed over 552 inequivalent k-points in r²SCAN, which the program refined. With G₁ and G₂ the perfect crystals' ballistic conductances, the specific resistance is 1/G − (1/G₁ + 1/G₂)/2, a formula that takes the arriving electrons' directions to be randomised. 1 fΩ m² is 10⁻¹⁵ Ω m². In r²SCAN, PBEsol and LAK we left out the program's second self-consistent run, at 300 K and on refined k-points.", "structure_found_by": "The clean boundary is flat, ordered and at 0 K. 2,770 trials on interatomic potentials, ranked by the learned potential PET-MAD, proposed its forms, at the crystal's own composition. r²SCAN relaxed the best in a periodic bicrystal, whose boundaries are about 14 Å apart, and this is the lowest that ended soundly, or the simplest that ties with it. It was then set between two perfect crystals at r²SCAN's lattice, which were held at the offset of that bicrystal's grains, and r²SCAN relaxed the 21 Å between them again, in a slab with about 7 Å or more of each.", "tests": "On 15 ordered grain boundaries in 11 conductors, 25 Å of each crystal in the slab changed the resistance by at most 0.5%. Relaxing a region about 10 Å thicker around each of those boundaries changed its resistance by at most 2%. As a second code, SIESTA with TBtrans repeated 200 of our smaller ordered boundaries in PBEsol, on the same structures and by the same formula. Of those, 95 had a guest, and 183 were drawn at random. It gave no result on 2 more. Our DFT code's whole resistance differed from SIESTA's by a median 1.3%, and by at most 20%.", "lab_check": "We found no usable measurement of the resistance of a boundary or fault in such a compound. On elemental metals' clean boundaries this method missed its lab check, as in earlier studies, since real polycrystals resisted up to several times as much.", "doubts": ["Some of these results are doubtful; see the notes after them."], "results": {"r²SCAN": {"specific_resistance_fOhm_m2": 0.685, "conductance_per_fOhm_m2": 0.5845, "perfect_crystal's_ballistic_conductance_per_fOhm_m2": 0.975, "percent_of_channels_reflected": 40.1, "program's_estimate_of_the_k_sum's_error_in_the_conductance_percent": 0.8}, "PBEsol": {"specific_resistance_fOhm_m2": 0.629, "conductance_per_fOhm_m2": 0.6181, "perfect_crystal's_ballistic_conductance_per_fOhm_m2": 1.01, "percent_of_channels_reflected": 38.9, "program's_estimate_of_the_k_sum's_error_in_the_conductance_percent": 0.8}, "LAK": {"specific_resistance_fOhm_m2": 0.717, "conductance_per_fOhm_m2": 0.5671, "perfect_crystal's_ballistic_conductance_per_fOhm_m2": 0.956, "percent_of_channels_reflected": 40.7, "program's_estimate_of_the_k_sum's_error_in_the_conductance_percent": 0.8}}, "range_across_methods_as_percent_of_their_mean": 13.0, "resistivity_that_one_such_boundary_across_a_line_every_10_nm_would_add_uOhm_cm": {"r²SCAN": 6.85, "PBEsol": 6.29, "LAK": 7.17}, "copper_calculated_likewise": {"boundary": "Σ5 (210)[001] symmetric tilt boundary", "specific_resistance_fOhm_m2": {"r²SCAN": 0.142, "PBEsol": 0.14, "LAK": 0.146}, "this_boundary's_over_that": {"r²SCAN": 4.8, "PBEsol": 4.5, "LAK": 4.9}}, "the_boundary": {"about": "In r²SCAN, for the clean boundary in the periodic bicrystal. A bond joins unlike atoms within 3.2 Å. An atom is disturbed if its neighbours lie, as a root mean square, over a tenth of the shortest bond from their places in either grain. So small an energy is sensitive to the k-points. ", "lattice_constants_A": [6.001, 6.001, 4.8], "energy_J_m2": 0.217, "excess_volume_A3_per_A2": -0.04, "repeat's_area_A2": 92.2, "the_boundary's_plane_is": "no mirror or glide plane", "disturbed_atoms_per_nm2": 37.9, "net_bonds_missing_per_nm2": -6.5, "shortest_distances_A": {"bicrystal": {"Al–Al": 2.66, "Al–Cu": 2.38, "Cu–Cu": 2.4}, "bulk": {"Al–Al": 2.7, "Al–Cu": 2.56, "Cu–Cu": 2.4}}}, "its_electrons": {"method": "r²SCAN", "percent_reflected_at_0.15_eV_below_the_Fermi_level_at_it_and_0.15_eV_above": [41, 40, 39], "least_and_most_Bader_charge_e": {"between_the_crystals": {"Al": [0.72, 1.27], "Cu": [-2.36, -1.2]}, "in_the_lower_crystal": {"Al": 1.06, "Cu": -2.11}}}, "structure": {"repeat_in_the_plane_A": [[9.0021, 3.8423, 0.0], [-6.0014, 7.6847, 0.0]], "lower_crystal": {"fills_the_heights_below_A": 3.825, "vectors_A": [[3.0007, 3.8423, 0.0], [-3.0007, 3.8423, 0.0], [0.0, 2.9978, 3.7484]], "atoms_A": [["Cu", 2.315, 8.103, 4.762], ["Cu", 2.315, 9.602, 6.636], ["Al", 6.271, 6.607, 4.422], ["Al", 1.359, 7.256, 6.977], ["Al", 3.27, 5.757, 5.102], ["Al", 4.36, 8.106, 6.296]]}, "atoms_between_A": [["Al", 6.274, 6.608, 4.417], ["Al", 3.277, 10.449, 4.419], ["Al", 0.276, 6.607, 4.417], ["Al", 3.275, 2.764, 4.416], ["Cu", 2.321, 8.103, 4.758], ["Cu", 5.32, 4.259, 4.757], ["Cu", -3.681, 8.102, 4.759], ["Cu", -0.679, 4.258, 4.756], ["Al", 3.28, 5.76, 5.098], ["Al", 0.279, 9.603, 5.102], ["Al", -2.721, 5.76, 5.1], ["Al", 0.277, 1.914, 5.101], ["Al", 4.368, 8.104, 6.293], ["Al", 7.367, 4.258, 6.295], ["Al", -1.632, 8.098, 6.289], ["Al", 1.366, 4.26, 6.294], ["Cu", 2.327, 9.597, 6.634], ["Cu", 5.327, 5.757, 6.632], ["Cu", 2.327, 1.912, 6.634], ["Cu", -0.67, 5.754, 6.628], ["Al", 1.37, 7.251, 6.963], ["Al", 4.378, 3.408, 6.968], ["Al", -4.625, 7.244, 6.971], ["Al", -1.631, 3.41, 6.961], ["Al", 3.281, 5.758, 8.143], ["Al", 0.28, 1.913, 8.146], ["Al", 0.287, 9.595, 8.156], ["Al", -2.705, 5.756, 8.163], ["Cu", 2.339, 3.416, 8.5], ["Cu", -0.665, 7.254, 8.5], ["Cu", 5.335, 7.266, 8.502], ["Cu", 2.337, 11.091, 8.51], ["Al", -2.698, 8.749, 8.835], ["Al", 6.305, 4.914, 8.84], ["Al", 0.302, 4.922, 8.853], ["Al", 3.299, 8.758, 8.854], ["Al", -1.584, 3.402, 9.984], ["Al", 4.419, 3.4, 9.996], ["Al", 1.418, 7.248, 10.011], ["Al", -4.586, 7.249, 10.017], ["Cu", -0.664, 1.092, 10.378], ["Cu", -0.663, 8.76, 10.386], ["Cu", 2.339, 4.931, 10.39], ["Cu", -3.669, 4.931, 10.402], ["Al", 4.389, 6.393, 10.654], ["Al", 1.372, 2.563, 10.665], ["Al", 1.373, 10.231, 10.708], ["Al", -1.607, 6.395, 10.706], ["Al", -2.685, 8.781, 11.88], ["Al", 6.358, 4.947, 11.918], ["Al", 0.35, 4.993, 11.968], ["Al", 3.356, 8.823, 11.969], ["Cu", 5.346, 2.575, 12.373], ["Cu", -0.638, 2.598, 12.393], ["Cu", -3.582, 6.448, 12.399], ["Cu", 2.368, 6.449, 12.404], ["Al", -2.444, 4.249, 12.418], ["Al", 3.493, 4.158, 12.421], ["Al", 0.373, 0.221, 12.432], ["Al", 0.396, 7.947, 12.44], ["Cu", 1.54, 10.168, 13.385], ["Al", 4.539, 6.457, 13.429], ["Al", 1.517, 2.563, 13.434], ["Al", -3.246, 7.878, 14.37], ["Al", 5.72, 4.054, 14.389], ["Cu", 0.624, 6.438, 14.404], ["Al", -0.48, 4.23, 14.417], ["Al", 2.523, 8.039, 14.423], ["Cu", 6.696, 6.446, 14.436], ["Cu", 3.69, 2.608, 14.447], ["Cu", 3.717, 10.303, 14.454], ["Al", -3.289, 4.993, 14.88], ["Al", -0.274, 8.809, 14.882], ["Al", -0.3, 1.101, 14.914], ["Al", 2.699, 4.982, 14.924], ["Al", -1.337, 6.415, 16.117], ["Al", 1.672, 10.25, 16.122], ["Al", 4.67, 6.403, 16.181], ["Al", 1.659, 2.542, 16.181], ["Cu", -2.277, 8.784, 16.437], ["Cu", 0.705, 4.943, 16.44], ["Cu", 3.719, 8.785, 16.448], ["Cu", 6.715, 4.942, 16.455], ["Al", -4.363, 7.27, 16.809], ["Al", 4.635, 3.428, 16.814], ["Al", 1.629, 7.255, 16.828], ["Al", -1.379, 3.412, 16.851], ["Al", -0.253, 8.771, 17.981], ["Al", -3.256, 4.933, 17.981], ["Al", 2.746, 4.92, 17.989], ["Al", -0.249, 1.08, 17.996], ["Cu", -2.289, 7.268, 18.321], ["Cu", 6.715, 3.418, 18.324], ["Cu", 0.709, 3.429, 18.33], ["Cu", 3.703, 7.271, 18.332], ["Al", -0.257, 5.765, 18.669], ["Al", 2.754, 9.606, 18.679], ["Al", 2.761, 1.917, 18.688], ["Al", 5.764, 5.763, 18.692], ["Al", 4.671, 3.423, 19.866], ["Al", 1.662, 7.261, 19.865], ["Al", -4.331, 7.271, 19.862], ["Al", -1.329, 3.428, 19.873], ["Cu", 3.708, 5.768, 20.2], ["Cu", -2.296, 5.772, 20.2], ["Cu", 0.707, 9.609, 20.199], ["Cu", 0.707, 1.927, 20.205], ["Al", 4.664, 8.116, 20.539], ["Al", 1.659, 4.276, 20.544], ["Al", -1.339, 8.116, 20.538], ["Al", 7.663, 4.272, 20.542], ["Al", 5.749, 5.758, 21.736], ["Al", 2.748, 9.599, 21.735], ["Al", 2.747, 1.915, 21.739], ["Al", -0.253, 5.758, 21.735], ["Cu", 0.697, 0.422, 22.072], ["Cu", -2.303, 4.268, 22.071], ["Cu", 0.697, 8.108, 22.069], ["Cu", 3.698, 4.267, 22.071], ["Al", -0.263, 2.77, 22.413], ["Al", -3.264, 6.614, 22.411], ["Al", 5.737, 2.77, 22.409], ["Al", 2.736, 6.611, 22.411], ["Al", 7.646, 4.271, 23.594], ["Al", 4.646, 8.113, 23.594], ["Al", -1.355, 8.114, 23.593], ["Al", 1.646, 4.272, 23.594], ["Cu", 3.688, 10.454, 23.947], ["Cu", 6.689, 6.614, 23.947], ["Cu", 0.688, 6.614, 23.948], ["Cu", 3.688, 2.771, 23.947], ["Al", 1.646, 1.269, 24.287], ["Al", -1.353, 5.112, 24.285], ["Al", 1.645, 8.955, 24.285], ["Al", 4.648, 5.112, 24.286]], "upper_crystal": {"fills_the_heights_above_A": 24.875, "vectors_A": [[-3.0007, -3.8423, 0.0], [3.0007, -3.8423, 0.0], [0.0, -2.9978, 3.7484]], "atoms_A": [["Cu", 0.686, 3.424, 18.315], ["Cu", 0.686, 1.925, 20.189], ["Al", -3.27, 4.92, 17.975], ["Al", 1.642, 4.271, 20.53], ["Al", -0.27, 5.77, 18.655], ["Al", -1.359, 3.421, 19.849]]}}, "notes_on_the_results": {"doubts": ["Its disturbed atoms lie in separate layers, or spread over more than 9 Å, so it may include a fault beside the named boundary, and its values are those of the whole.", "Few or none of the search's random starts led straight to this form, so a lower one may well exist."]}, "run_times": ["r²SCAN relaxation between two leads, in our DFT code (231 atoms): 210 s on 32 vCPUs (AMD EPYC).", "r²SCAN transmission in our DFT code (327 atoms): 472 s on one H100.", "PBEsol transmission in our DFT code (327 atoms): 351 s on one H100.", "LAK transmission in our DFT code (327 atoms): 1,073 s on one H100."]}